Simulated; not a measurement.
{"formula": "K2Ga2O(BO3)2", "space_group": "P321", "property": "relaxed structure and formation energy", "method": {"name": "r²SCAN", "program": "dft", "known_error": "On oxides and halides in our tests, it missed measured formation enthalpies by 0.07 eV per atom and volumes by 1% on average. Its competing phases and elements may have used one too. Put on one zero, their energies agreed within 0.13 meV per atom in nine of ten, but about one magnetic run in fifty ended in another state."}, "notes": ["A learned potential took the relaxation's first steps, and DFT finished it. No distortion of lower symmetry was looked for, except any that an order of spins or orbitals brings, so the crystal may be unstable against one.", "The hull is built from a list of measured and predicted phases of these elements, in the same method. Most of those were relaxed by a learned potential and then loosely by DFT, which in a few left the potential's cell as it was.", "A label such as K1 counts that element's sites, in the structure's order.", "The formation energy is relative to bcc K, α-Ga, α-rhombohedral B and O₂ molecules.", "Our list of phases has no other structure of this formula, so none was compared.", "The gap in r²SCAN is typically 20 to 30% too narrow, by our tests."], "structure": {"cell": {"a": 8.569, "c": 8.721}, "sites": [["K", "3e", 0.3518, 0, 0], ["K", "3f", 0.3208, 0, 0.5], ["Ga", "2c", 0, 0, 0.2054], ["Ga", "2d", "1/3", "2/3", 0.2723], ["Ga", "2d", "1/3", "2/3", 0.6849], ["B", "6g", -0.0002, 0.6647, 0.7571], ["O", "1a", 0, 0, 0], ["O", "2d", "1/3", "2/3", 0.4785], ["O", "6g", 0.0741, 0.8446, 0.7229], ["O", "6g", 0.1022, 0.5824, 0.7531], ["O", "6g", 0.1792, 0.7425, 0.2029]], "relaxed_in": "r²SCAN", "before_relaxation": {"source": "a measured one from the Crystallography Open Database", "space_group": "P321", "cell": {"a": 8.566, "c": 8.685}, "sites": [["K", "3e", 0.3581, 0, 0], ["K", "3f", 0.3127, 0, 0.5], ["Ga", "2c", 0, 0, 0.2028], ["Ga", "2d", "1/3", "2/3", 0.2745], ["Ga", "2d", "1/3", "2/3", 0.6827], ["B", "6g", 0.0011, 0.666, 0.757], ["O", "1a", 0, 0, 0], ["O", "2d", "1/3", "2/3", 0.479], ["O", "6g", 0.0707, 0.8437, 0.7242], ["O", "6g", 0.1044, 0.5862, 0.7515], ["O", "6g", 0.1784, 0.7389, 0.2019]]}}, "values": {"formation_energy_eV_per_atom": -2.332, "energy_above_hull_meV_per_atom": 0, "cohesive_energy_eV_per_atom": 5.38, "band_gap_eV": 4.52, "gap_is_direct": true, "least_direct_gap_eV": 4.52, "density_g_per_cm3": 3.16, "volume_Å3_per_atom": 14.22, "magnetic_order": "none", "dimensions_of_bonding": 3, "is_polar": false, "nearest_neighbours_Å": {"B–O": 1.37, "Ga–O": 1.79, "K–O": 2.63}, "neighbours": {"K1": "7 O at 2.63 to 3.18 Å [2 more O at 3.40 Å]", "K2": "8 O at 2.68 to 3.22 Å [2 more O at 3.53 Å]", "Ga1, Ga2 and Ga3": "4 O at 1.79 to 1.85 Å [GaO₄ tetrahedron]", "B": "3 O (2 at 1.37 and 1 at 1.38 Å)", "O1 and O2": "2 Ga at 1.79 to 1.80 Å (180° apart) and 3 K at 2.92 to 3.01 Å", "O3 and O5": "1 B at 1.37 to 1.38 Å, 1 Ga at 1.84 to 1.85 Å (B–O–Ga 125 to 127°) and 2 K (1 at 2.63 to 2.68 and 1 at 3.18 to 3.22 Å)", "O4": "1 B at 1.37 Å, 1 Ga at 1.84 Å (B–O–Ga 130°) and 2 K at 2.75 and 2.95 Å"}, "shortest_distances_of_other_pairs_Å": {"K–Ga": 3.33, "K–B": 3.42, "Ga–Ga": 3.58}, "lowest_mixture_of_other_formulas": [{"formula": "KBO2", "space_group": "R-3c", "share_of_atoms": 0.503, "formation_energy_eV_per_atom": -2.467, "structure_is_from": "the Materials Project"}, {"formula": "KGa11O17", "space_group": "P6_3/mmc", "share_of_atoms": 0.406, "formation_energy_eV_per_atom": -2.089, "structure_is_by_analogy": true}, {"formula": "K2B4O7", "space_group": "P-1", "share_of_atoms": 0.091, "formation_energy_eV_per_atom": -2.569, "structure_is_from": "the Materials Project"}], "energy_above_that_mixture_meV_per_atom": -9}, "measured": ["Measured at an unlisted temperature: a = 8.566 Å and c = 8.685 Å (Smith et al., Materials Research Bulletin, 1997; COD 1510700). The relaxed volume is 0.5% larger. In the measured cell, the relaxed fractional coordinates put every atom within 0.07 Å of its measured place.", "Measured: volume 14.15 Å³/atom (diffraction)."], "notes_on_the_results": {"notes": ["Through its 4 O, each Ga shares corners with 1 Ga (Ga–O–Ga 180°) and 3 B. Through its 3 O, B shares corners with 3 Ga. That count leaves out K.", "The relaxed crystal is itself among the listed phases, one from the Materials Project, and the Materials Project or the COD lists a sample in its space group.", "No moments survive from a start with parallel spins.", "The band gap is direct, at Γ."]}, "run_times": {"relaxation_and_ground_state": ["The learned potential PET-MAD, first guess at the structure, which DFT may not use (39 atoms): 14 s on 4 vCPUs (Intel Xeon).", "r²SCAN single point (39 atoms, 18 k-points, spin-polarised): 55 s on 4 vCPUs (AMD EPYC).", "r²SCAN single point (39 atoms, 5×5×5 k-mesh): 24 s on 16 vCPUs (AMD EPYC).", "r²SCAN relaxation (39 atoms, 18 k-points, 4 steps): 15 s on 16 vCPUs (AMD EPYC).", "r²SCAN single point with band energies, 2 runs (39 atoms, 18 k-points): 16 s (bands at 13 k-points) and 33 s (bands at 50 k-points) on 16 vCPUs (AMD EPYC).", "Together these used 28 vCPU-minutes."]}}